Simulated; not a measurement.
{"formula": "HfZr2S6", "space_group": "C2/m", "property": "refractive index and optical absorption", "method": {"name": "r²SCAN+rVV10 by independent particles, moved to HSE06's gap, without excitons, local fields, phonons or spin–orbit coupling", "program": "dft", "known_error": "In our tests on 54 crystals with direct gaps over 1.2 eV, it missed the refractive index measured below the gap by 3% on average, while Abbe numbers were about a quarter too high, and absorption near the edge was often only half the measured."}, "notes": ["Local fields would lower the index and the absorption most for light polarised perpendicular to its layers. In our tests on four layered semiconductors, that index less the one within the layers was 0.2 to 0.6 too high, so a large birefringence may be half the real one, and a small one many times too small or of the wrong sign.", "The onsets share the error of HSE06's gap. In our tests on 150 semiconductors to which it gave 1 to 4 eV, HSE06 missed the measured gap by 0.3 eV on average, and was up to about 1 eV too narrow in ionic ones.", "Coordinates of k are in the reciprocal axes of the conventional cell.", "The remaining notes are on the crystal's structure and ground state.", "The gap in r²SCAN+rVV10 is typically 20 to 30% too narrow, by our tests."], "caution": "Some of these results are doubtful; see the notes after them.", "structure": {"cell": {"a": 13.339, "b": 3.659, "c": 8.639, "beta": 104.42}, "sites": [["Hf", "2a", 0, 0, 0], ["Zr", "4i", 0.3334, 0, 0.6676], ["S", "4i", 0.0283, 0, 0.3019], ["S", "4i", 0.3045, 0, 0.3626], ["S", "4i", 0.364, 0, 0.9728]], "relaxed_in": "r²SCAN+rVV10", "starting_structure": "a calculated one from the Alexandria database"}, "values": {"refractive_index_at_long_wavelengths": 2.84, "electronic_permittivity": 8.05, "refractive_index_at_589_nm": 3.3, "refractive_index_at_589_nm_by_polarisation": {"at 29° from a": 2.92, "along b": 3.47, "at 43° from c": 3.48}, "birefringence_at_long_wavelengths": 0.39, "birefringence_at_589_nm": 0.557, "abbe_number": null, "onset_of_direct_absorption_at_1_per_μm_eV": 2.35, "onset_above_band_gap_eV": 0.65, "onset_of_direct_absorption_at_10_per_μm_eV": 2.6, "direct_absorption_at_589_nm_per_μm": 0.089, "efficiency_of_an_ideal_solar_cell_0.5_μm_thick_by_direct_absorption_percent": 11.9}, "ground_state": {"method": "r²SCAN+rVV10", "program": "dft", "energy_above_hull_meV_per_atom": 1, "magnetic_order": "none"}, "notes_on_the_results": {"notes": ["Every transition is moved up by 0.51 eV, which makes the least direct gap 1.76 eV, as in HSE06. The band gap in HSE06 is 1.70 eV, and without phonons nothing is absorbed between the two.", "The transition across r²SCAN+rVV10's least direct gap, at a point near k = (0.15, 0, 0.23), is forbidden or nearly so: its Kane energy 2|p|²/m is under 0.01 eV. The first transition at that point whose mean Kane energy is 1 eV or more lies 0.88 eV higher.", "Direct absorption that is under 1 per μm, but can still matter in a thick piece, begins at the least direct gap of 1.76 eV.", "Some polarisation reaches 1 per μm at 2.30 eV, and at 2.45 eV all of them do, a spread of 0.15 eV. The first polarisation lies at 48° from a and the last at 24° from c, 80° apart.", "Up to 9 eV, the mean ε₂, smoothed, has peaks of 15 at 3.3 eV and 9.4 at 6.6 eV.", "Light of 589 nm lies above the direct gap, so the index there is the real part of a complex one, which we haven't tested and which can change fast with the wavelength. The mean index rises by 0.7867 from 656 to 486 nm, for an Abbe number of 2.9, which doesn't count, since the crystal absorbs at or near those wavelengths.", "Sunlight (AM1.5G) offers 22.3 mA/cm² above the band gap of 1.70 eV, of which a film 500 nm thick on a mirror, with no reflection at its front, absorbs 9.4 by direct transitions. With only the radiative loss of a perfect absorber with that gap, a film's efficiency would be 11.9%."]}, "run_times": {"this_property": ["HSE06 single point with band energies (9 atoms, 80 k-points, bands at 4 k-points): 25 s on 16 vCPUs (AMD EPYC).", "r²SCAN+rVV10 single point with independent-particle optics, 2 runs (9 atoms, 96 k-points): 19 s (1 k-point for the optics, 29 empty bands) and 4.4 min (54 empty bands) on 4 vCPUs (AMD EPYC).", "Together these used 25 vCPU-minutes."]}}